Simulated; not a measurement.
{"formula": "YPdPtSi2", "space_group": "P4/nmm", "property": "surface energy and work function", "of": {"face": "(1 0 0)", "termination": "YPdPtSi2, with YPdPtSi2 at 2.08 Å beneath it as cut"}, "method": {"name": "r²SCAN on a slab", "program": "dft", "known_error": "In our r²SCAN tests, work functions were 0.2 eV too low on average and up to 0.7 (37 faces of 16 crystals), and five elements' mean surface energies within 21% of measurement; compounds' are untested."}, "notes": ["The surface stress is rough: in our test on one face of a metal, it went from 0.8 to 1.9 N/m with the mesh and the thickness.", "The cut breaks 14.6 Y–Si (3.17 to 3.21 Å), 9.7 Y–Pt (3.19 Å), 4.9 Pd–Pd (2.95 Å), 4.9 Pd–Si (2.47 Å), 4.9 Pt–Si (2.42 Å) and 4.9 Y–Pd (3.25 Å) bonds per nm², for the two new faces together.", "The slab is bare and stoichiometric. A learned potential (PET-OMat) chose its cut and starting positions, from which r²SCAN relaxed it. A reconstruction may have been missed, and no other thickness was tried.", "The values leave out spin–orbit coupling."], "values": {"surface_energy_J_per_m2": 1.53, "work_function_eV": 4.32, "tensile_surface_stress_averaged_over_directions_N_per_m": 2.2, "outer_atoms_move_out_from_slab_middle_A": {"Y": -0.18, "Pd": -0.26, "Pt": 0.05, "Si": {"least": -0.07, "greatest": 0.22}}}, "structure": {"origin_choice": 2, "cell": {"a": 4.169, "c": 9.868}, "sites": [["Y", "2c", 0.25, 0.25, 0.2525], ["Pd", "2a", 0.75, 0.25, 0], ["Pt", "2c", 0.25, 0.25, 0.6239], ["Si", "2b", 0.75, 0.25, 0.5], ["Si", "2c", 0.25, 0.25, 0.8666]], "relaxed_in": "r²SCAN", "starting_structure": "a guess, made by putting other elements into another crystal's structure, and relaxing or resizing it with learned potentials", "slab": {"atoms": 30, "thickness_A": 12.5, "surface_cell": {"a": 4.17, "b": 9.87, "gamma": 90.0}}}, "ground_state": {"method": "r²SCAN", "program": "dft", "energy_above_hull_meV_per_atom": 0, "magnetic_order": "none"}, "run_times": {"this_property": ["The learned potential PET-OMat, first guess at the structure, which DFT may not use (10 atoms): 10 s on 4 vCPUs (AMD EPYC).", "The learned potential PET-OMat, screening and relaxations of candidate slabs, 3 runs (at most 112 atoms): from 23 s (1 face) to 3.7 min (13 faces) on 16 vCPUs, summing to 4.6 min.", "r²SCAN relaxation in a fixed cell, 4 runs (cell with vacuum): from 17 s (20 atoms, 81 k-points, 4 steps) to 73 s (50 atoms, 28 k-points, 6 steps) on 16 vCPUs, summing to 2.5 min.", "r²SCAN single point, 7 runs: from 7 s (10 atoms, 1,183 k-points) to 54 s (50 atoms, 50 k-points, cell with vacuum) on 16 vCPUs (AMD EPYC), summing to 2.7 min.", "Together these used 2.6 vCPU-hours.", "These runs were for 4 cuts of its faces together."]}}